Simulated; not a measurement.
{"formula": "RbNiRuBr6", "space_group": "P312", "property": "effective masses", "method": {"name": "r²SCAN+U+rVV10 without spin–orbit coupling or phonons, as the bare bands' conductivity masses, averaged over each edge's carriers at 300 K", "program": "The DFT code and BoltzTraP2 26.3.1"}, "notes": ["A carrier's mass is the harmonic mean over directions.", "The distance to the next band is the least at one k-point, among the states within 0.1 eV of the edge.", "The masses are averaged over magnetic domains.", "The moments are held in their order, which a real crystal may have lost at 300 K. Another order, even of nearly the same energy, can halve or double a heavy mass.", "Values are capped at 50 mₑ. A heavier mass is only rough, and the interpolation's noise can make it far too light.", "These masses can depend strongly on the U, and with the same U two codes differed by a quarter in one of our tests. Real carriers in such a crystal may hop as small polarons, which are left out.", "The remaining notes are on the crystal's structure and ground state.", "r²SCAN+U+rVV10 can choose the wrong magnetic order, or give one to a crystal that really has none."], "caution": "Some of these results are doubtful; see the notes after them.", "values": {"electron_mass_mₑ": 24, "electron_masses_by_direction_mₑ": {"in the ab plane": 17, "along c": "over 50"}, "electron_density_of_states_mass_mₑ": 9.4, "effective_density_of_conduction_states_at_300_K_per_cm3": 7.2e+20, "distance_to_the_next_conduction_band_of_its_spin_eV": 1.12, "hole_mass_mₑ": 11, "hole_masses_by_direction_mₑ": {"in the ab plane": 8.3, "along c": 22}, "hole_density_of_states_mass_mₑ": 8.6, "effective_density_of_valence_states_at_300_K_per_cm3": 6.3e+20, "distance_to_the_next_valence_band_of_its_spin_eV": 0.01}, "structure": {"cell": {"a": 6.517, "c": 7.669}, "sites": [["Rb", "1a", 0, 0, 0], ["Ni", "1d", "1/3", "2/3", 0.5], ["Ru", "1f", "2/3", "1/3", 0.5], ["Br", "6l", 0.3668, 0.0047, 0.3122]], "relaxed_in": "r²SCAN+U+rVV10 (U = 2.4 eV on Ni)", "starting_structure": "a calculated one from the Alexandria database"}, "ground_state": {"method": "r²SCAN+U+rVV10", "program": "dft", "energy_above_hull_meV_per_atom": 59, "magnetic_order": "antiferromagnetic"}, "notes_on_the_results": {"notes": ["Electrons: 16.9 mₑ in the ab plane and 180 along c, with a harmonic mean of 24.2. Their density-of-states mass, with all bands and valleys, is 9.42 mₑ. At the edge's own wavevector, the next band of its spin lies 1.25 eV higher. Among the states within 0.1 eV of the edge, that vertical distance falls to about 1.12 eV.", "The gap of these bands, 0.60 eV, is well under HSE06's, 1.95, but HSE06 can overstate the gaps of such compounds, so either may be the nearer.", "The magnetic cell is twice as large as the crystal's primitive cell. That folds the bands, so the next band can be the same one, brought from another wavevector.", "The remaining notes are on the crystal's structure and ground state.", "In its magnetic order, a distortion strains the crystal by up to 0.4% and shifts atoms by up to 0.03 Å, which is averaged out in the structure that is given.", "The crystal has moments on Ru, which has no U, and in our tests on such compounds the gap in r²SCAN+U+rVV10 was typically a third of HSE06's.", "The ground state leaves out spin–orbit coupling, which is strong on Ru, and can change or remove the moments, and with them the order and any gap."], "on_the_method": {"known_error": "We have no test on magnets or on bands as narrow as its electrons' and holes', whose masses depend strongly on the functional and the U, and whose real carriers often hop as small polarons."}}, "run_times": {"this_property": ["r²SCAN+U+rVV10 single point with band energies, 5 runs (18 atoms, 72 k-points, spin-polarised): from 38 s (bands at 1 k-point) to 5.3 min (bands at 320 k-points) on 16 vCPUs, summing to 12 min.", "BoltzTraP2, band interpolation and Boltzmann transport (18 atoms, 10 bands, 173 irreducible k-points): 4 s on 4 vCPUs (Intel Xeon).", "Together these used 3.2 vCPU-hours."]}}